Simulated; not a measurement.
{"formula": "K3CePu2Se6", "space_group": "C2/m", "property": "effective masses", "method": {"name": "r²SCAN+rVV10 without spin–orbit coupling or phonons, as the bare bands' conductivity masses, averaged over each edge's carriers at 300 K", "program": "The DFT code and BoltzTraP2 26.3.1"}, "notes": ["A carrier's mass is the harmonic mean over directions.", "The distance to the next band is the least at one k-point, among the states within 0.1 eV of the edge.", "A density-of-states mass is that of one band with both spins which would hold as many carriers.", "The moments are held in their order, which a real crystal may have lost at 300 K. Another order, even of nearly the same energy, can halve or double a heavy mass.", "Values are capped at 50 mₑ. A heavier mass is only rough, and the interpolation's noise can make it far too light.", "In reality an actinide's 5f bands are much changed by spin–orbit coupling and by correlation, which are left out, so the figures for any edge that is made of them are only a rough guide.", "Coordinates of k are in the reciprocal axes of the conventional cell.", "The remaining notes are on the crystal's structure and ground state.", "r²SCAN leaves the 4f electron of trivalent Ce at the Fermi level, which can make an insulator a metal. A partly filled 4f shell has several states in r²SCAN, and a calculation can end in one that is up to 0.1 eV per atom above the lowest.", "A partly filled 5f shell has several states in r²SCAN, and a calculation can end in one that is up to 0.1 eV per atom above the lowest, with another gap and another ranking of the magnetic orders.", "r²SCAN puts the filled 5f levels of plutonium too high and the empty ones too low, so the real gap may be much wider than r²SCAN's.", "r²SCAN+rVV10 can choose the wrong magnetic order, or give one to a crystal that really has none."], "caution": "Some of these results are doubtful; see the notes after them.", "values": {"electron_mass_mₑ": 17, "electron_masses_by_direction_mₑ": {"along b": 10, "at 2° from a": 14, "at 2° from the normal to the ab plane": "over 50"}, "electron_density_of_states_mass_mₑ": 10, "effective_density_of_conduction_states_at_300_K_per_cm3": 8e+20, "conduction_bottom_at": "zone-boundary point k = (0, 0, 0.5)", "distance_to_the_next_conduction_band_of_its_spin_eV": 0.02, "distance_to_the_conduction_bottom_of_the_other_spin_eV": 1.0, "hole_mass_mₑ": "over 50", "hole_masses_by_direction_mₑ": {"along b": "over 50", "at 12° from a": "over 50", "at 12° from the normal to the ab plane": "over 50"}, "hole_density_of_states_mass_mₑ": 18, "effective_density_of_valence_states_at_300_K_per_cm3": 1.9e+21, "valence_top_at": "Γ", "distance_to_the_next_valence_band_of_its_spin_eV": 0.4, "distance_to_the_valence_top_of_the_other_spin_eV": 1.65}, "structure": {"cell": {"a": 7.454, "b": 13.026, "c": 7.92, "beta": 108.46}, "sites": [["K", "2a", 0, 0, 0], ["K", "4g", 0, 0.334, 0], ["Ce", "2d", 0, 0.5, 0.5], ["Pu", "4h", 0, 0.1668, 0.5], ["Se", "4i", 0.2323, 0, 0.7112], ["Se", "8j", 0.239, 0.3316, 0.7113]], "relaxed_in": "r²SCAN+rVV10", "starting_structure": "a calculated one from the Alexandria database"}, "ground_state": {"method": "r²SCAN+rVV10", "program": "dft", "energy_above_hull_meV_per_atom": 0, "magnetic_order": "ferromagnetic", "kind_of_order_is_decided_in_this_method": false}, "notes_on_the_results": {"notes": ["Electrons, whose edge lies at the zone-boundary point k = (0, 0, 0.5): 10.3 mₑ along b, 14.0 at 2° from a and 170 at 2° from the normal to the ab plane, with a harmonic mean of 17.2. Their density-of-states mass, that of one band with both spins which would hold as many carriers as all their valleys do, is 10.1 mₑ. At the edge's own wavevector, the next band of its spin lies 0.03 eV higher. Among the states within 0.1 eV of the edge, that vertical distance falls to about 0.02 eV. The other spin's edge lies about 1.00 eV higher.", "The valence band comes within 0.02 eV of its top at the zone-boundary point k = (0, 0, 0.5) too.", "Holes, whose edge lies at Γ: 250 mₑ along b, 600 at 12° from a and 1500 at 12° from the normal to the ab plane, with a harmonic mean of 470. Their band comes within 0.02 eV of that edge at the zone-boundary point k = (0, 0, 0.5), where the gap counts as direct. Their density-of-states mass, that of one band with both spins which would hold as many carriers as all their valleys do, is 17.6 mₑ. At the edge's own wavevector, the next band of its spin lies 0.40 eV lower. Among the states within 0.1 eV of the edge, that vertical distance is no smaller. The other spin's edge lies about 1.65 eV lower.", "HSE06 puts the conduction bottom at zone-boundary point k = (0.5, 0.5, −0.5), so the electrons' masses may differ from these.", "The gap of these bands, 0.30 eV, is well under HSE06's, 2.01, so their edges may be other states than the real ones, or have other shapes.", "The conduction band may be cerium's 4f, which r²SCAN misplaces.", "The remaining notes are on the crystal's structure and ground state.", "The ground state's moments on plutonium are the spins alone, without the orbital moments that spin–orbit coupling brings. The real moments on plutonium, and their order, may be quite different, or they may vanish.", "The magnetic order is undecided, since the lowest states are too close to rank with confidence."], "on_the_method": {"known_error": "We have no test on magnets or on bands as narrow as its electrons' and holes', whose masses depend strongly on the functional, and whose real carriers often hop as small polarons."}}, "run_times": {"this_property": ["r²SCAN+rVV10 single point with band energies, 5 runs (12 atoms, 160 k-points, spin-polarised): from 1.8 min (bands at 19 k-points) to 12 min (bands at 320 k-points) on 16 vCPUs, summing to 31 min.", "BoltzTraP2, band interpolation and Boltzmann transport (12 atoms, 6 bands, 269 irreducible k-points): 4 s on 4 vCPUs (AMD EPYC).", "Together these used 8.3 vCPU-hours."]}}